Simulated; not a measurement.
{"formula": "BaCoF4", "space_group": "Cmc2_1", "property": "a calculation that gave no result", "of": "the electronic and static permittivities, Born charges and optical vibrations at Γ", "method": {"name": "the dielectric response, starting from the crystal as relaxed in r²SCAN+rVV10", "program": "our DFT code", "in_general": "Perturbation theory gives the electronic permittivity and, except in most magnets, the Born charges. Where it can't take the ground state's functional, another stands in. Harmonic vibrations give the ions' part. Against measurements, r²SCAN's electronic permittivity was typically 5% off (HSE06's 2%), at worst 31% high or 66% low, and the top frequency 3%. Across 120 crystals, r²SCAN's static permittivity was typically 4% off below 20, and 21% above. Our DFT code gives the electrons' response and force constants. A repeat uses VASP. Our own scripts take slopes where runs give only forces or Berry phases, impose symmetry and sum rules, find the modes, and apply Gonze and Lee's formulas."}, "notes": ["Its times may leave out other runs that it had begun."], "structure": {"cell": {"a": 4.201, "b": 14.301, "c": 5.789}, "sites": [["Ba", "4a", 0, 0.1432, 0], ["Co", "4a", 0, 0.4095, 0.0368], ["F", "4a", 0, 0.0783, 0.5404], ["F", "4a", 0, 0.2989, 0.2438], ["F", "4a", 0, 0.3292, 0.7614], ["F", "4a", 0, 0.474, 0.3499]], "relaxed_in": "r²SCAN+rVV10", "starting_structure": "a measured one from the Crystallography Open Database"}, "notes_on_the_results": {"notes": ["The electrons settled in another state."]}, "run_times": {"this_calculation": ["Our DFT code, r²SCAN+rVV10 single point with Berry-phase polarisation (24 atoms, 80 k-points, spin-polarised): 89 s on 16 vCPUs (AMD EPYC)."]}}